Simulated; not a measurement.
{"formula": "CeMg2", "space_group": "Fd-3m", "property": "plasma frequency and Fermi velocity", "method": {"name": "r²SCAN", "program": "The DFT code and BoltzTraP2 26.3.1", "known_error": "In our tests on 28 metals, its plasma frequencies missed the measured ones by 13% in the median and were mostly too high, most of all in the magnets Fe and FeSn, at 1.7 and 2.6 times the measured."}, "notes": ["BoltzTraP2 interpolated the bands from 1936 irreducible k-points. The sums over the Fermi surface are at 300 K, without spin–orbit coupling, averaged over magnetic domains. The plasma frequency is Drude's, unscreened. All electrons are taken to have one mean free path λ, which isn't calculated. Correlations that make electrons heavier are left out.", "These are the figures of the magnetic order that is given, and can change much with that order.", "Where Ce's 4f states lie at the Fermi level, their correlation can make the real velocity and plasma frequency far lower.", "The remaining notes are on the crystal's structure and ground state.", "r²SCAN leaves the 4f electron of trivalent Ce at the Fermi level, which can make an insulator a metal. A partly filled 4f shell has several states in r²SCAN, and a calculation can end in one that is up to 0.1 eV per atom above the lowest.", "r²SCAN can give a metal moments that are too large, or that the real one lacks, and can choose the wrong order."], "caution": "The crystal's structure or ground state is in some doubt; see the notes after the results.", "values": {"plasma_frequency_eV": 2.73, "rms_fermi_velocity_1e5_m_per_s": 2.88, "resistivity_times_mean_free_path_1e-16_ohm_m2": 21.0}, "structure": {"origin_choice": 2, "cell": {"a": 8.722}, "sites": [["Ce", "8a", 0.125, 0.125, 0.125], ["Mg", "16d", 0.5, 0.5, 0.5]], "relaxed_in": "r²SCAN", "starting_structure": "a calculated one from the Materials Project"}, "ground_state": {"method": "r²SCAN", "program": "dft", "energy_above_hull_meV_per_atom": 20, "magnetic_order": "antiferromagnetic", "kind_of_order_is_decided_in_this_method": false}, "notes_on_the_results": {"notes": ["On their own k-mesh, these sums have 0.95 states per eV and atom at the Fermi level.", "The remaining notes are on the crystal's structure and ground state.", "The magnetic order is undecided, since the states that were compared may fill their orbitals differently.", "In its magnetic order, a distortion strains the crystal by up to 0.3% and shifts atoms by up to 0.01 Å, which is averaged out in the structure that is given."]}, "run_times": {"this_property": ["r²SCAN single point with band energies, 11 runs (12 atoms, 280 k-points, spin-polarised): from 1.8 min (bands at 123 k-points) to 3.6 min (bands at 765 k-points) on 16 vCPUs (AMD EPYC), summing to 28 min.", "BoltzTraP2, band interpolation and Boltzmann transport, 5 runs (12 atoms, 26 bands): from 4 s (50 irreducible k-points) to 26 s (1,936 irreducible k-points) on 4 vCPUs (Intel Xeon), summing to 48 s.", "Together these used 7.4 vCPU-hours."]}}